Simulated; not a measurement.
{"formula": "RbK6NaO", "space_group": "P1", "property": "relaxed structure and formation energy", "method": {"name": "r²SCAN", "program": "dft", "known_error": "On alloys and other crystals with few anions or none in our tests, it missed measured formation enthalpies by 0.05 eV per atom and volumes by 1.5% on average. Its competing phases and elements may have used any of our builds. Put on one zero, their energies agreed within 0.13 meV per atom in nine of ten, but about one magnetic run in fifty ended in another state."}, "notes": ["A learned potential took the relaxation's first steps, and DFT finished it. No distortion of lower symmetry was looked for, except any that an order of spins or orbitals brings, so the crystal may be unstable against one.", "The hull is built from a list of measured and predicted phases of these elements, in the same method. Most of those were relaxed by a learned potential and then loosely by DFT, which in a few left the potential's cell as it was.", "The states at the Fermi level are averaged over about 0.1 eV.", "A label such as K1 counts that element's sites, in the structure's order.", "The formation energy is relative to bcc Rb, bcc K, bcc Na and O₂ molecules.", "Our list of phases has no other structure of this formula, so none was compared."], "caution": "Some of these results are doubtful; see the notes after them.", "structure": {"cell": {"a": 8.34, "b": 8.069, "c": 8.611, "alpha": 89.12, "beta": 60.7, "gamma": 89.12}, "sites": [["Rb", "1a", 0, 0, 0], ["K", "1a", 0.0747, 0.4586, 0.6961], ["K", "1a", 0.0676, 0.8518, 0.4689], ["K", "1a", 0.0727, 0.4435, 0.2683], ["K", "1a", 0.4899, 0.7216, 0.4921], ["K", "1a", 0.4887, 0.3182, 0.2888], ["K", "1a", 0.4862, 0.708, 0.0529], ["Na", "1a", 0.5852, 0.1985, 0.7414], ["O", "1a", 0.2796, 0.5867, 0.3781]], "relaxed_in": "r²SCAN", "before_relaxation": {"source": "a calculated one from the Alexandria database", "space_group": "P1", "cell": {"a": 7.785, "b": 7.913, "c": 8.746, "alpha": 87.95, "beta": 69.15, "gamma": 81.12}, "sites": [["Rb", "1a", 0, 0, 0], ["K", "1a", 0.0339, 0.4638, 0.7007], ["K", "1a", 0.047, 0.8765, 0.4815], ["K", "1a", 0.0997, 0.4577, 0.2509], ["K", "1a", 0.4647, 0.6841, 0.5987], ["K", "1a", 0.4911, 0.2725, 0.3889], ["K", "1a", 0.5079, 0.6863, 0.1504], ["Na", "1a", 0.5411, 0.1806, 0.847], ["O", "1a", 0.2724, 0.5767, 0.4293]]}}, "values": {"formation_energy_eV_per_atom": -0.377, "energy_above_hull_meV_per_atom": 43, "cohesive_energy_eV_per_atom": 1.46, "band_gap_eV": 0.0, "states_at_fermi_level_per_eV_per_atom": 0.54, "unenhanced_sommerfeld_coefficient_mJ_per_K2_per_mol_of_atoms": 1.27, "density_g_per_cm3": 1.18, "volume_Å3_per_atom": 56.15, "magnetic_order": "none", "dimensions_of_bonding": 3, "is_polar": true, "nearest_neighbours_Å": {"K–O": 2.62, "Rb–K": 4.37, "K–Na": 4.44}, "neighbours": {"Rb": "10 K at 4.37 to 5.00 Å and 1 Na at 4.56 Å", "K1": "1 O at 2.62 Å, 6 K (4 at 3.70 to 3.72 and 2 at 4.77 to 4.92 Å), 2 Rb at 4.37 and 5.00 Å and 2 Na at 4.46 and 4.90 Å", "K2": "1 O at 2.63 Å, 4 K (1 at 3.72, 1 at 3.73 and 2 at 3.76 Å), 2 Rb at 4.48 and 4.50 Å and 1 Na at 4.49 Å", "K3": "1 O at 2.63 Å, 4 K at 3.68 to 3.73 Å, 1 Rb at 4.49 Å and 1 Na at 4.56 Å", "K4": "1 O at 2.65 Å, 7 K (4 at 3.71 to 3.80 and 3 at 4.80 to 4.85 Å), 1 Na at 4.70 Å and 2 Rb at 4.84 Å", "K5": "1 O at 2.64 Å, 4 K (1 at 3.68, 1 at 3.70 and 2 at 3.72 Å), 2 Na at 4.44 and 4.49 Å and 1 Rb at 4.52 Å", "K6": "1 O at 2.65 Å, 6 K (4 at 3.71 to 3.80 and 2 at 4.77 to 4.81 Å), 2 Na at 4.60 and 4.78 Å and 2 Rb at 4.74 and 4.87 Å", "Na": "8 K at 4.44 to 4.78 Å and 1 Rb at 4.56 Å", "O": "6 K at 2.62 to 2.65 Å [OK₆ octahedron]"}, "lowest_mixture_of_other_formulas": [{"formula": "K", "share_of_atoms": 0.556}, {"formula": "K2O", "space_group": "Fm-3m", "share_of_atoms": 0.167, "formation_energy_eV_per_atom": -1.167, "structure_is_from": "the Materials Project"}, {"formula": "Na2O", "space_group": "Fm-3m", "share_of_atoms": 0.167, "formation_energy_eV_per_atom": -1.356, "structure_is_from": "the Materials Project"}, {"formula": "Rb", "share_of_atoms": 0.111}], "energy_above_that_mixture_meV_per_atom": 43}, "notes_on_the_results": {"notes": ["The crystal's relaxation moved far from the starting structure.", "No moments survive from a start with parallel spins."]}, "run_times": {"relaxation_and_ground_state": ["The learned potential PET-MAD, first guess at the structure, which DFT may not use (9 atoms): 9 s on 4 vCPUs (AMD EPYC).", "r²SCAN single point (9 atoms, 3×3×3 k-mesh, spin-polarised): 2.8 min on 4 vCPUs (Intel Xeon).", "r²SCAN single point, 2 runs (9 atoms, 72 k-points, light settings): 15 s and 54 s (spin-polarised) on 16 vCPUs (Intel Xeon).", "r²SCAN relaxation, 3 runs (9 atoms): from 39 s (180 k-points, 2 steps) to 2.1 min (96 k-points, 14 steps) on 16 vCPUs (Intel Xeon), summing to 4.7 min.", "r²SCAN single point with band energies (9 atoms, 120 k-points, bands at 258 k-points): 48 s on 16 vCPUs (Intel Xeon).", "Together these used 2.0 vCPU-hours."]}}